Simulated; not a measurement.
{"formula": "LiMoO2", "space_group": "R-3m", "property": "dielectric response", "method": {"name": "r²SCAN+U (U = 2.7 eV on Mo) finite displacements for the vibrations and the Born charges, by forces and Berry phases, and HSE06 perturbation theory for the electronic permittivity, at 0 K, in its magnetic order and averaged over that order's domains", "program": "dft", "known_error": "In our tests of this method on magnetic insulators in which HSE06 gave a value, most of them with a U, the electronic permittivity was typically 5% from the measured one (12 crystals, whose mean errors reached 10%), and the static one typically 7% (15, many measured at room temperature, whose mean errors reached 21%), but no tested crystal had a moment on a 4d or 5d metal."}, "notes": ["Perturbation theory here doesn't take r²SCAN with spin, so the electronic permittivity is HSE06's, on the same structure.", "The indices and the reflectance, at normal incidence, hold well below the gap and above the vibrations, and the polarisability is by Clausius and Mossotti's relation. A single permittivity is a mean over directions, and the single index and the reflectance follow from the mean electronic permittivity. The principal indices are listed lowest first, and the birefringence is their spread.", "Tensors have x along a and y in the plane of a and b, and a Born tensor is that of the atom at its site's listed position, with a row for each direction of the field.", "The listed frequencies are harmonic, at Γ and transverse, with each degenerate set given once. Stability away from Γ wasn't calculated.", "The remaining notes are on the crystal's structure and ground state.", "The gap in r²SCAN+U may be too narrow, but a U on Mo or W can also open a gap in a crystal that is really a metal.", "r²SCAN+U can choose the wrong magnetic order, or give one to a crystal that really has none."], "caution": "The crystal's structure or ground state is in some doubt; see the notes after the results.", "values": {"static_permittivity": 16.7, "electronic_permittivity": 5.81, "ionic_permittivity": 10.9, "refractive_index": 2.41, "principal_refractive_indices": [1.858, 2.643, 2.643], "birefringence": 0.784, "reflectance_below_the_gap": 0.171, "electronic_polarisability_Å3_per_formula_unit": 5.97, "static_permittivity_tensor": [[20.2, 0, 0], [0, 20.2, 0], [0, 0, 9.74]], "electronic_permittivity_tensor": [[6.98, 0, 0], [0, 6.98, 0], [0, 0, 3.45]], "born_charges_e": [{"site": "Li", "mean": 1.29, "tensor": [[1.12, 0, 0], [0, 1.12, 0], [0, 0, 1.64]]}, {"site": "Mo", "mean": 2.91, "tensor": [[3.55, 0, 0], [0, 3.55, 0], [0, 0, 1.64]]}, {"site": "O", "mean": -2.1, "tensor": [[-2.33, 0, 0], [0, -2.33, 0], [0, 0, -1.64]]}], "infrared_active_frequencies_cm-1": [170, 371, 422, 526], "permittivity_that_each_adds": [5.12, 1.99, 3.66, 0.1], "other_optical_frequencies_cm-1": [433, 544], "highest_polar_longitudinal_frequency_cm-1": 651}, "structure": {"cell": {"a": 3.057, "c": 15.054}, "sites": [["Li", "3a", 0, 0, 0], ["Mo", "3b", 0, 0, 0.5], ["O", "6c", 0, 0, 0.2474]], "relaxed_in": "r²SCAN+U (U = 2.7 eV on Mo)", "starting_structure": "a calculated one from the Materials Project"}, "ground_state": {"method": "r²SCAN+U", "program": "dft", "energy_above_hull_meV_per_atom": 0, "magnetic_order": "antiferromagnetic"}, "notes_on_the_results": {"notes": ["Of the 10.9 that the ions add to the mean permittivity, 5.12 comes from the vibration at 170 cm⁻¹ (kinetic energy 95% Li), 3.66 from that at 422 cm⁻¹ (75% O and 25% Mo) and 1.99 from that at 371 cm⁻¹ (78% Li and 22% O). The polar vibrations' mean frequency, weighted by what each adds and taken over inverse squares, is 226 cm⁻¹.", "The lowest optical vibration's kinetic energy is 95% Li, and the highest one's 100% O.", "The structure's symmetry forbids piezoelectricity.", "For comparison, the crystal was relaxed again and calculated wholly in PBEsol, with a U of 4.38 eV on Mo. Its volume there is 0.7% smaller. Its gap on the k-mesh is then 3.30 eV. That gives a mean electronic permittivity of 4.98 and a static one of 16.2, with the lowest vibration at 167 cm⁻¹. That relaxation, and any run in PBEsol with phonons or Berry phases, count in this record's times, but not in its values.", "The remaining notes are on the crystal's structure and ground state.", "The lowest calculated mixture of competing phases rests on the fitted energy of Mo, with which that metal's compounds are usually off by 0.1 eV for each of its atoms, and seldom by over 0.3. Alloys and other metal-rich compounds of Mo are left out in r²SCAN+U, and one of them might lower the mixture.", "In its magnetic order, a distortion strains the crystal by up to 1.1% and shifts atoms by up to 0.08 Å, which is averaged out in the structure that is given.", "A U works against bonds between atoms of Mo or W, and favours moments in their place. In this crystal, atoms of Mo or W have moments, and their polyhedra share edges or faces. Not all such neighbours really bond. But if these do, their moments, their couplings and the gap may be false, and a form with shorter bonds may be more stable. An oxide may also seem much more stable than it is: of 36 with such moments, the U lowered the energy above the hull in 28, and by over 100 meV per atom in 11."]}, "run_times": {"this_property": ["r²SCAN+U finite-difference Γ-point phonons with their ground state (16 atoms, 60 k-points, spin-polarised): 52 s on 16 vCPUs (AMD EPYC).", "r²SCAN+U single point with Berry-phase polarisation (16 atoms, 100 k-points, spin-polarised): 32 s on 4 vCPUs (Intel Xeon).", "r²SCAN+U single point with Berry-phase polarisation, 12 runs (16 atoms, 100 k-points, spin-polarised): 10 to 26 s each on 16 vCPUs, summing to 2.8 min.", "HSE06 single point (16 atoms, 16 k-points, spin-polarised): 38 s on 16 vCPUs (AMD EPYC).", "HSE06 DFPT permittivity and Born charges with their ground state (16 atoms, 16 k-points, further k-points of its own for the field's response, spin-polarised): 2.1 min on 16 vCPUs (AMD EPYC).", "PBEsol+U single point (16 atoms, 60 k-points, spin-polarised): 11 s on 4 vCPUs (Intel Xeon).", "PBEsol+U single point (16 atoms, 216 k-points, spin-polarised): 13 s on 16 vCPUs (AMD EPYC).", "PBEsol+U relaxation (16 atoms, 60 k-points, spin-polarised, 8 steps): 12 s on 16 vCPUs (AMD EPYC).", "PBEsol+U single point with band energies, 3 runs (16 atoms, 216 k-points, spin-polarised): from 11 s (bands at 22 k-points) to 14 s (bands at 108 k-points) on 16 vCPUs (AMD EPYC), summing to 37 s.", "PBEsol+U DFPT Γ-point phonons, permittivity and Born charges with their ground state (16 atoms, 60 k-points, further k-points of its own for the field's response, spin-polarised): 41 s on 16 vCPUs (AMD EPYC).", "Together these used 2.2 vCPU-hours."]}}